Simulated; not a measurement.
{"formula": "Cs2RbWF6", "space_group": "Fm-3m", "property": "Bader charges", "method": {"name": "r²SCAN+U (U = 3 eV on W), with Bader's analysis of the density", "program": "our DFT code", "known_error": "In our tests on over 100 crystals, our DFT code's and VASP's mean charges of an element differed by 0.01 e in the median, and by about 0.3 e at most, in perchlorates, where our DFT code's match a calculation with all the electrons."}, "notes": ["A Bader charge is not an oxidation state: in a salt it's usually smaller, and in an alloy it also counts how the atoms share the space.", "Our own script averages the atoms' charges, and gives any maximum of the density on a bond between two like atoms of a non-metal or metalloid to those atoms.", "The values leave out spin–orbit coupling.", "The remaining notes are on the crystal's structure and ground state.", "The gap in r²SCAN+U may be too narrow, but a U on Mo or W can also open a gap in a crystal that is really a metal.", "The magnetic orders were compared without spin–orbit coupling, which is strong on W, and can change which is lowest.", "r²SCAN+U can choose the wrong magnetic order, or give one to a crystal that really has none."], "caution": "The crystal's structure or ground state is in some doubt; see the notes after the results.", "structure": {"cell": {"a": 9.437}, "sites": [["Cs", "8c", 0.25, 0.25, 0.25], ["Rb", "4a", 0, 0, 0], ["W", "4b", 0.5, 0.5, 0.5], ["F", "24e", 0.2801, 0, 0]], "relaxed_in": "r²SCAN+U (U = 3 eV on W)", "starting_structure": "a calculated one from the Alexandria database"}, "values": {"mean_charges_e": {"Cs": 0.93, "Rb": 0.9, "W": 2.19, "F": -0.82}, "mean_basin_volumes_Å3": {"Cs": 37.0, "Rb": 23.4, "W": 13.6, "F": 16.5}}, "ground_state": {"method": "r²SCAN+U", "program": "our DFT code", "energy_above_hull_meV_per_atom": 0, "magnetic_order": "ferromagnetic", "kind_of_order_is_decided_in_this_method": false}, "notes_on_the_results": {"notes": ["The remaining notes are on the crystal's structure and ground state.", "The lowest calculated mixture of competing phases rests on the fitted energy of W, with which that metal's compounds are usually off by 0.1 eV for each of its atoms, and seldom by over 0.3. Alloys and other metal-rich compounds of W are left out in r²SCAN+U, and one of them might lower the mixture.", "The magnetic order is undecided, since the lowest states are too close to rank with confidence.", "The gap depends on the order: in r²SCAN+U and on the same k-points, another state, with opposed spins and no net moment, has a gap that is 0.12 eV wider."]}, "run_times": {"this_property": ["Our DFT code, r²SCAN+U single point with Bader charges (10 atoms, 6×6×6 k-mesh, spin-polarised): 29 s on 4 vCPUs (Intel Xeon)."]}}